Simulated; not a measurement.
{"formula": "AcThPt2", "space_group": "R-3m", "property": "orbital make-up of the electronic states", "method": {"name": "r²SCAN, with Löwdin's projections of the states", "program": "our DFT code", "known_error": "In our tests on 61 crystals, our DFT code and VASP agreed within 0.05 eV on a centre and 1 point on a share nine times in ten, but another choice of orbitals often changes a share by 10 to 60% of itself, and typically moves a centre by 0.1 eV, or by 0.3 for an early metal's d and 0.7 for a metal's p."}, "notes": ["Our DFT code projects the states on free atoms' orbitals, made orthogonal by Löwdin's method, and our own script averages over energy, so counts and shares are approximate.", "A shell's centre is the mean energy of the middle 80% of its filled states, over all its element's atoms, and its marks are the means around their 10% and 90% points. Its count includes its share of the bonds, so a formally empty shell has one too.", "Energies are from the Fermi level, and states are counted down to −12 eV, or −17 for Ac 6d and Th 6d. A shell may have gaps between its marks, so its centre is a mean and needn't be a level. Weight in a distant band can pull a mark far out, and the centre too.", "Densities of states are of both spins, and are converged to about 5%, except beside narrow peaks and in dips. Those at the Fermi level are averaged over about 0.1 eV, so beside a steep edge they take in its tail.", "The rest of the states lies in shells that aren't named, such as most elements' outer s, or in no orbital, as between the atoms. Most metals' empty p shells aren't projected on, so their neighbours' counts and shares take in part of that weight.", "The d shells of Ac and Th are wide enough to take in part of the neighbours' states, so their weight in the filled states and at the Fermi level can be too high.", "The f shell of Ac is empty in the free atom, so its count is mixed in from other states, and its weight in the filled states and at the Fermi level depends much on the projection.", "The f shell of Th is empty in the free atom, so its count is mixed in from other states, and its weight in the filled states and at the Fermi level depends much on the projection.", "These states are calculated without spin–orbit coupling, which would split Pt 5d, Th 5f and Th 6d."], "values": {"filled_shells": {"Ac 6d": {"electrons_per_atom": 2.1, "centre_eV": -3.03, "lower_mark_eV": -4.9, "upper_mark_eV": -0.5}, "Ac 5f": {"electrons_per_atom": 0.4, "centre_eV": -2.7, "lower_mark_eV": -4.4, "upper_mark_eV": -0.4}, "Th 6d": {"electrons_per_atom": 2.5, "centre_eV": -3.4, "lower_mark_eV": -4.9, "upper_mark_eV": -0.6}, "Th 5f": {"electrons_per_atom": 0.6, "centre_eV": -2.73, "lower_mark_eV": -4.2, "upper_mark_eV": -0.4}, "Pt 5d": {"electrons_per_atom": 8.8, "centre_eV": -3.89, "lower_mark_eV": -4.6, "upper_mark_eV": -3.3}}, "states_at_the_fermi_level_per_eV_per_atom": 0.37, "mean_states_per_eV_per_atom_in_ranges_from_the_fermi_level": {"−1.5 to 0 eV": 0.42, "−0.3 to 0 eV": 0.38, "0 to 0.3 eV": 0.52, "0 to 1.5 eV": 1.27}, "shares_at_the_fermi_level_percent": {"Th 6d": 26, "Ac 6d": 24, "Th 5f": 11, "Ac 5f": 7, "Pt 5d": 6, "the rest": 26}, "states_at_the_fermi_level_per_eV_per_atom_of_its_element": {"Ac 6d": 0.35, "Ac 5f": 0.1, "Th 6d": 0.38, "Th 5f": 0.17, "Pt 5d": 0.041}}, "structure": {"cell": {"a": 4.272, "c": 21.164}, "sites": [["Ac", "3a", 0, 0, 0], ["Th", "3b", 0, 0, 0.5], ["Pt", "6c", 0, 0, 0.2427]], "relaxed_in": "r²SCAN", "starting_structure": "a calculated one from the Alexandria database"}, "ground_state": {"method": "r²SCAN", "program": "our DFT code", "energy_above_hull_meV_per_atom": 0, "magnetic_order": "none"}, "notes_on_the_results": {"notes": ["Within 1.5 eV of the Fermi level the density of states, per eV and atom and averaged over about 0.1 eV, is highest (1.99) at +0.80 eV. Within 1.5 eV of the Fermi level it is lowest (0.32) at the lower end of that range."]}, "run_times": {"this_property": ["Our DFT code, r²SCAN single point with density of states (4 atoms, 10×10×10 k-mesh, 18×18×18 k-mesh for the density of states): 38 s on 16 vCPUs (Intel Xeon)."]}}